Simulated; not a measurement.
{"formula": "LiSrAlSb2", "space_group": "P3m1", "property": "effective masses", "method": {"name": "r²SCAN+rVV10 without spin–orbit coupling or phonons, as the bare bands' conductivity masses, averaged over each edge's carriers at 300 K", "program": "The DFT code and BoltzTraP2 26.3.1"}, "notes": ["A carrier's mass is the harmonic mean over directions.", "The distance to the next band is the least at one k-point, among the states within 0.1 eV of the edge.", "Spin–orbit coupling on its heavy atoms can change the masses markedly.", "Spin–orbit coupling splits a degenerate valence top, and can make the holes' density-of-states mass lighter.", "The remaining notes are on the crystal's structure and ground state.", "The ground state's two gaps alone don't show whether spin–orbit coupling has inverted the bands.", "With spin–orbit coupling a gap in r²SCAN+rVV10 is usually too narrow, unless the bands are inverted, so it needn't be nearer the real one than the gap without."], "caution": "Some of these results are doubtful; see the notes after them.", "values": {"electron_mass_mₑ": 0.11, "electron_masses_by_direction_mₑ": {"in the ab plane": 0.085, "along c": 0.31}, "electron_density_of_states_mass_mₑ": 0.11, "effective_density_of_conduction_states_at_300_K_per_cm3": 9.5e+17, "conduction_bottom_at": "Γ", "distance_to_the_next_conduction_band_eV": 1.57, "hole_mass_mₑ": 0.4, "hole_masses_by_direction_mₑ": {"in the ab plane": 0.33, "along c": 0.66}, "hole_density_of_states_mass_mₑ": 0.8, "effective_density_of_valence_states_at_300_K_per_cm3": 1.8e+19, "valence_top_at": "Γ", "distance_to_the_next_valence_band_eV": 0.0}, "structure": {"cell": {"a": 4.538, "c": 7.779}, "sites": [["Li", "1a", 0, 0, 0], ["Sr", "1b", "1/3", "2/3", 0.3409], ["Al", "1c", "2/3", "1/3", 0.7644], ["Sb", "1a", 0, 0, 0.6301], ["Sb", "1c", "2/3", "1/3", 0.0984]], "relaxed_in": "r²SCAN+rVV10", "starting_structure": "a calculated one from the Materials Project"}, "ground_state": {"method": "r²SCAN+rVV10", "program": "dft", "energy_above_hull_meV_per_atom": 41, "magnetic_order": "none"}, "notes_on_the_results": {"notes": ["Two bands meet at the valence top, to within 5 meV.", "Spin–orbit coupling may invert these bands, which would make these masses false.", "The remaining notes are on the crystal's structure and ground state.", "The crystal lies 41 meV per atom above another structure of this formula, one from our own calculations in space group P2/m.", "In r²SCAN+rVV10, a gap as narrow as this crystal's is often half the real one, or less."], "on_the_method": {"known_error": "Spin–orbit coupling takes much of this crystal's gap, so these masses can be far off, which our tests don't cover."}}, "run_times": {"this_property": ["r²SCAN+rVV10 single point with band energies, 3 runs (5 atoms, 196 k-points): from 12 s (bands at 1 k-point) to 23 s (bands at 195 k-points) on 4 vCPUs (Intel Xeon), summing to 53 s.", "r²SCAN+rVV10 single point with band energies, 4 runs (5 atoms, 196 k-points): from 8 s (bands at 252 k-points) to 11 s (bands at 320 k-points) on 16 vCPUs (Intel Xeon), summing to 37 s.", "BoltzTraP2, band interpolation and Boltzmann transport (5 atoms, 3 bands, 721 irreducible k-points): 25 s on 4 vCPUs (AMD EPYC).", "Together these used 15 vCPU-minutes."]}}